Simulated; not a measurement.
{"formula": "Fe5B2", "space_group": "Cmmm", "property": "orbital make-up of the electronic states", "method": {"name": "r²SCAN, with Löwdin's projections of the states", "program": "our DFT code", "known_error": "In our tests on 61 crystals, our DFT code and VASP agreed within 0.05 eV on a centre and 1 point on a share nine times in ten, but another choice of orbitals often changes a share by 10 to 60% of itself, and typically moves a centre by 0.1 eV, or by 0.3 for an early metal's d and 0.7 for a metal's p."}, "notes": ["Our DFT code projects the states on free atoms' orbitals, made orthogonal by Löwdin's method, and our own script averages over energy, so counts and shares are approximate.", "A shell's centre is the mean energy of the middle 80% of its filled states, over all its element's atoms, and its marks are the means around their 10% and 90% points. Its count includes its share of the bonds, so a formally empty shell has one too.", "Energies are from the Fermi level, and states are counted down to −12 eV, or −17 for B 2p. A shell may have gaps between its marks, so its centre is a mean and needn't be a level. Weight in a distant band can pull a mark far out, and the centre too.", "Densities of states are of both spins, and are converged to about 5%, except beside narrow peaks and in dips. Those at the Fermi level are averaged over about 0.1 eV, so beside a steep edge they take in its tail.", "The rest of the states lies in shells that aren't named, such as most elements' outer s, or in no orbital, as between the atoms. Most metals' empty p shells aren't projected on, so their neighbours' counts and shares take in part of that weight.", "The remaining notes are on the crystal's structure and ground state.", "r²SCAN puts the magnetic metals Cr, Fe and Co too low in energy beside many of their compounds, so one that has been made can seem unstable, most of all where that element is among its competing phases.", "r²SCAN can give a metal moments that are too large, or that the real one lacks, and can choose the wrong order."], "values": {"filled_shells": {"Fe 3d": {"electrons_per_atom": 6.7, "centre_eV": -2.78, "lower_mark_eV": -5.1, "upper_mark_eV": -1.0}, "B 2p": {"electrons_per_atom": 2.8, "centre_eV": -5.68, "lower_mark_eV": -10.2, "upper_mark_eV": -1.9}}, "states_at_the_fermi_level_per_eV_per_atom": 0.35, "mean_states_per_eV_per_atom_in_ranges_from_the_fermi_level": {"−1.5 to 0 eV": 0.75, "−0.3 to 0 eV": 0.36, "0 to 0.3 eV": 0.37, "0 to 1.5 eV": 0.51}, "shares_at_the_fermi_level_percent": {"Fe 3d": 73, "B 2p": 14, "the rest": 13}, "states_at_the_fermi_level_per_eV_per_atom_of_its_element": {"Fe 3d": 0.36, "B 2p": 0.17}}, "structure": {"cell": {"a": 2.9, "b": 16.402, "c": 2.862}, "sites": [["Fe", "2a", 0, 0, 0], ["Fe", "4i", 0, 0.1797, 0], ["Fe", "4j", 0, 0.4138, 0.5], ["B", "4j", 0, 0.2805, 0.5]], "relaxed_in": "r²SCAN", "starting_structure": "a calculated one from the Alexandria database"}, "ground_state": {"method": "r²SCAN", "program": "our DFT code", "energy_above_hull_meV_per_atom": 21, "magnetic_order": "ferromagnetic"}, "notes_on_the_results": {"notes": ["Within 1.5 eV of the Fermi level the density of states, per eV and atom and averaged over about 0.1 eV, is highest (1.30) at −1.30 eV. Within 1.5 eV of the Fermi level it is lowest (0.34) at −0.05 eV."]}, "run_times": {"this_property": ["Our DFT code, r²SCAN single point with density of states (7 atoms, 12×12×12 k-mesh, 23×23×23 k-mesh for the density of states, spin-polarised): 61 s on 16 vCPUs (AMD EPYC)."]}}